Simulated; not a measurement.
{"formula": "YZrW4", "space_group": "F-43m", "property": "optical response and colour of a metal", "method": {"name": "r²SCAN", "program": "dft", "known_error": "In our tests on 21 metals, its reflectance near 633 nm missed the measured one by 4 percentage points in the median, but by 19 to 28 in copper, TiN and AuAl₂, and in an earlier test by 38 in VN."}, "notes": ["The spectrum is that of independent particles, without local fields or spin–orbit coupling. The free electrons' damping isn't calculated, but taken as 0.1 eV. The transitions between bands are smeared by 0.1 eV, and their lifetimes, which would smooth peaks and dips, are left out.", "A reflectance is a flat surface's at normal incidence, and the colour is that of its mirror reflection in daylight. They and ε are means over polarisations. The film is free-standing and has that mean ε, and the sunlight is AM1.5G. The sphere is far smaller than the wavelength, and a value for a range is a mean over photon energy.", "The lowest plasmon is taken as the first energy at which ε₁ rises through zero with an ε₂ under 2, or under 5 if that zero is sharp. The strongest peak of energy loss can lie far higher. Over 8 eV ε₁ often grazes zero, so the plasmon can be many eV wide, and another zero could have counted. Its energy hasn't been tested against measurement."], "structure": {"cell": {"a": 7.72}, "sites": [["Y", "4a", 0, 0, 0], ["Zr", "4c", 0.25, 0.25, 0.25], ["W", "16e", 0.6252, 0.6252, 0.6252]], "relaxed_in": "r²SCAN", "starting_structure": "a calculated one from the Alexandria database"}, "values": {"unscreened_plasma_energy_of_free_electrons_eV": 4.19, "lowest_plasmon_eV": 10.12, "interband_onset_eV": null, "reflectance_percent": {"450 nm": 61, "550 nm": 62, "633 nm": 59, "650 nm": 59}, "permittivity_at_633_nm": {"ε1": 6.0, "ε2": 34}, "interband_ε2": {"0.5 eV": 92, "0.75 eV": 54, "1 eV": 40, "1.25 eV": 29, "1.5 eV": 26, "2 eV": 34, "3 eV": 17, "5 eV": 10}, "colour_CIELAB": {"L*": 83, "a*": -2, "b*": 0, "C*": 2}, "sunlight_absorbed_by_an_opaque_piece_percent": 38, "daylight_through_a_10_nm_film_percent": 12, "absorption_of_a_small_sphere_in_water_um2_per_um3": {"400 to 700 nm": 10, "700 to 1350 nm": 4.3}, "mean_interband_ε2_from_800_to_2500_nm": 44}, "ground_state": {"method": "r²SCAN", "program": "dft", "energy_above_hull_meV_per_atom": 127, "magnetic_order": "none"}, "notes_on_the_results": {"notes": ["The mean ε₁ first rises through zero at 1.28 eV, but with an ε₂ of 29 that is too damped to count as a plasmon. The lowest zero that is sharp, or has little loss, is the plasmon at 10.12 eV.", "Up to 8 eV, the mean ε₂ of the transitions between bands has local peaks of 34 at 2.1 eV and 9.2 at 6.5 eV. It is already over 1 at 0.3 eV, the lowest energy that is looked at, so no onset is given. A clear window, in which it stays under 1 just above the plasmon, is looked for only where the plasmon lies under 5 eV.", "The absorption of a small sphere of it in water has no strong, clear peak between 0.5 and 5 eV, but rises to 52 μm² per μm³ by 5 eV. The sphere's plasmon needs ε₁ near −3.5 and a small ε₂."]}, "run_times": {"this_property": ["r²SCAN single point with independent-particle optics (6 atoms, 8×8×8 k-mesh, 106 bands, k·p interpolation between the k-points): 67 s on 4 vCPUs (Intel Xeon)."]}}